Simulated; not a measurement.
{"title": "H₂O adding across the Hf–O back bond of (*O)₃HfF, on α-cristobalite SiO₂(101) with 4.9 single silanols per nm²", "sort": "addition across a back bond", "process": "chemical etching, by neutral molecules or atoms in a vacuum, with no ions, light or solvent", "equation": "(*O)₃HfF + H₂O(g) → (*O)₂HfF(OH)···*OH", "notation": "A star marks an atom that is bound to the rest of the solid, a dot a dangling bond, and (g) one molecule or atom in the gas.", "surface": "α-cristobalite SiO₂(101) with 4.9 single silanols per nm². Hf took the place of the reacting Si atom. On the reacting Hf atom, F took the place of OH.", "molecules": ["H₂O, water"], "series": [{"series": "A molecule breaks one of a surface atom's bonds (the proton's relay: none; the surface: α-cristobalite SiO₂(101) with 4.9 single silanols per nm²; the site: 1; the bond: to *O (a back bond); the atom's end groups: F; the atom's bonds to the solid: 3; the reacting element: Hf)", "what_changes": "the etchant", "here": "H₂O"}, {"series": "A molecule breaks one of a surface atom's bonds (the etchant: H₂O; the proton's relay: none; the surface: α-cristobalite SiO₂(101) with 4.9 single silanols per nm²; the site: 1; the bond: to *O (a back bond); the atom's end groups: F; the atom's bonds to the solid: 3)", "what_changes": "the reacting element", "here": "Hf"}, {"series": "A molecule breaks one of a surface atom's bonds (the etchant: H₂O; the proton's relay: none; the surface: α-cristobalite SiO₂(101) with 4.9 single silanols per nm²; the site: 1; the atom's end groups at first: F; the reacting element: Hf; the kind of bond: one to the solid; the earlier steps' gas: HF)", "what_changes": "the number of earlier steps on that atom", "here": "0, (*O)₃HfF, bond to *O (a back bond)"}], "method": {"slab": "The slab was cut from the bulk crystal, with two sheets of tetrahedra. Its lowest layers are held at the bulk's places, and their cut bonds are capped with H. Its top was annealed with the learned potential PET-MAD-S 1.6, and r²SCAN+rVV10 then chose among several forms. For this record DFT relaxed all but the 40 held atoms of the slab's 111 (HfSi₃₁H₁₅O₆₃F), in a periodic cell of 12.86 by 12.86 Å at 99° (1.63 nm²) that is 25 Å high. The cell's sides and the held atoms' places were set beforehand, with our DFT code, another plane-wave PAW code.", "dft": "Plane-wave PAW DFT in VASP 6.6.1, with a cutoff of 500 eV, the Γ point alone, Gaussian smearing of 0.01 eV and a dipole correction. Each gas is one molecule in a box, at the same cutoff. The PAW datasets are VASP's F_GW_new, H_GW, Hf_sv_GW, O_GW_new and Si, whose projectors are applied in real space on slabs. Structures were converged on r²SCAN+rVV10's own forces, to 0.03 eV/Å unless a doubt says otherwise, by our optimiser, in which a learned potential only chooses the next point. Each energy is then a single point from a fresh start, with its total moment held at a whole number. Where a closed shell on a slab had orbitals that polarise easily, or a narrow gap, a start with opposed moments was tried too, and a triplet if that won, if the gap was narrow or, in r²SCAN+rVV10, if one atom had filled and empty levels close together. A molecule with a small gap was tried at other total moments. Other methods began from r²SCAN+rVV10's moments, and on a slab kept an open shell's total. The lowest state is given, and that search can miss a lower one. The values in HSE06-D3(BJ), rev-vdW-DF2 and RPBE are such single points on r²SCAN+rVV10's structures, and not those methods' own minima or saddles. RPBE has no dispersion term, so can put a state that dispersion binds, as it does a large adsorbed molecule, far too high. Short launches in RPBE start each run, seed its spins, and print the charges of r²SCAN+rVV10's orbitals, which they then hold still. Their energies and forces, of which VASP can warn, aren't used. HSE06's exact exchange is on VASP's coarser grid (PRECFOCK = Fast), which by an estimate puts about 1% of such cases off by 0.02 to 0.05 eV, or over 10% of a small value.", "search": "Paths were searched with the potential PET-MAD (PET-MAD-S 1.6, learned from r²SCAN without spin), with D3(BJ) added. From 3 choices of reacting atoms it relaxed 172 poses with the bonds half made, tried to climb from 22 of them to saddles, and drove the bonds from 16 other starts, and found 38 paths, repeats included. 6 of the lowest paths were then tried in DFT. The record gives one that runs downhill from the gas if there is one, and otherwise the lowest, preferring those without side reactions. Each saddle has a negative curvature in DFT, and was followed down on both sides. A lower path, or another reaction altogether, may exist. Any barrier between the gas and the path's start wasn't searched for in DFT. Beside those counts, a second search from 40 new starts, with another learned potential, offered DFT two further paths. The path that is given came from it. The lowest product was also sought by a second search, from new starts.", "clusters": "A value “on a cluster” is the slab's in HSE06-D3(BJ), plus the named method's less HSE06-D3(BJ)'s on H7FHfO4Si, which is cut from each structure around the reacting atoms, with H on its 5 cut bonds. A gas is its own cluster. Those runs are PySCF's, all-electron and scalar-relativistic (X2C), with density fitting and no counterpoise correction. The functionals are in x2c-TZVPPall with added diffuse functions, and the VV10 and rVV10 terms are evaluated on densities that were converged without them. Whatever the cluster leaves out, such as most of a molecule's binding by dispersion, stays the hybrid's. As a test of the cut, the change from r²SCAN+rVV10 to HSE06-D3(BJ) in the barrier differs by 0.03 eV between cluster and slab, or 3% of that value. In six steps of deposition, ωB97M-V's values on a cluster lay a mean 0.07 eV (6%) from its values on the whole slab in our DFT code, mostly binding more, and 0.19 eV (25%) for one adsorption.", "zero_point_terms": "They are harmonic, from the vibrations of 9 atoms at and around the reacting bonds, with all the others held. DFT's are from central differences of 0.03 Å, which soften the turning of an X–H, so that a free H₂'s or HF's reads up to about 200i cm⁻¹. "}, "known_errors": ["Where 17 saddles from the same search were set against experiments, mostly for small molecules on silicon and metals, r²SCAN+rVV10's energy from the gas was off by 0.38 eV on average (70% of their mean size), and too low in 16. Against seven measured activation energies of eliminations from silanes, halodisilanes and germanes in the gas, r²SCAN+rVV10 with zero-point terms was off by 0.18 eV on average (8%), and missed our mark on the changes between like reactions (0.28 eV off, or about 100% of their mean size). On those molecules ωB97M-V (7%) and CCSD(T) (5%) met our marks. The highest step of one atom's removal didn't predict the measured activation energies of eight whole etches of Si and SiO₂, and missed our mark. Three of those, all by halogens or their atoms, had a stage for which no path to a stable product was found, and the other five were off by 0.8 eV on average (about 80%). These checks, and any counts of repeated searches, are from calculations in our DFT code, another code. The quickest 26 of 28 steps that were searched afresh in both codes had the same sort of outcome, though in one a search found only a part of the path. Their r²SCAN+rVV10 barriers and other energies differed by a mean 0.018 eV (under 2%), and by at most 0.05 eV but for two reaction energies (0.13 and 0.28 eV), whose searches probably found different products. The other 2 weren't compared.", "In a random 44 steps with a whole barrier, a harder search from another seed moved that by a mean 0.04 eV (3%), and lowered no highest saddle by over 0.05 eV, but in two it found only a barrier 0.3 or 0.5 eV (5 or 48%) higher. Of eight with a partial or stray path, it lowered one by 1.05 eV (75% of those barriers' mean). Of 11 with no barrier, it gave a saddle in one. ", "Energies are electronic ones, extrapolated to no smearing, with no zero-point, thermal or entropy terms and no spin–orbit coupling. They hold for this slab and coverage, and the slab's size wasn't varied for this case."], "reacting_bonds": {"mechanism_searched": "The reacting Hf atom gains OH, and its O gains H. The learned potential found no product in which those two stay apart, so they may keep a dative bond (···).", "site_and_mechanism": "directly", "bonds_to_form": ["Hf81–O112", "O85–H113"], "bonds_to_break": ["O112–H113"], "bonds_free_to_break_or_stay": ["Hf81–O85"]}, "outcome": "One saddle was found on the path.", "values": [{"quantity": "barrier", "definition": "The energy of the saddle less that of the adsorbed complex. The path itself starts 0.06 eV above the latter, and no barrier between those two was calculated.", "eV": {"r²SCAN+rVV10": 0.84, "HSE06-D3(BJ)": 0.85, "rev-vdW-DF2": 0.81, "RPBE": 0.82, "ωB97M-V on a cluster": 0.94}, "agreement": "The slab's 3 methods with dispersion span 0.04 eV, or 5% of r²SCAN+rVV10's value.", "zero_point_term_to_add_eV": {"r²SCAN+rVV10": -0.13}}, {"quantity": "saddle's energy from the gas", "definition": "The energy of the saddle less that of the reactants apart. It's negative where the saddle lies below the gas's level.", "eV": {"r²SCAN+rVV10": -0.32, "HSE06-D3(BJ)": -0.16, "rev-vdW-DF2": -0.21, "RPBE": 0.3, "ωB97M-V on a cluster": -0.17}, "agreement": "The slab's 3 methods with dispersion agree on the sign, and span 0.16 eV, or 50% of r²SCAN+rVV10's value. RPBE, without dispersion, has the opposite sign to r²SCAN+rVV10.", "zero_point_term_to_add_eV": {"r²SCAN+rVV10": -0.02}}, {"quantity": "reverse barrier", "definition": "The energy of the saddle less that of the path's end.", "eV": {"r²SCAN+rVV10": 0.12, "HSE06-D3(BJ)": 0.13, "rev-vdW-DF2": 0.09, "RPBE": 0.11, "ωB97M-V on a cluster": 0.2}, "agreement": "The slab's 3 methods with dispersion span 0.04 eV, or 33% of r²SCAN+rVV10's value.", "zero_point_term_to_add_eV": {"r²SCAN+rVV10": -0.1}}, {"quantity": "adsorption energy", "definition": "The energy of the adsorbed complex less that of the reactants apart. It's negative where the gas binds, before it reacts. Only places near the reacting sites were searched.", "eV": {"r²SCAN+rVV10": -1.16, "HSE06-D3(BJ)": -1.01, "rev-vdW-DF2": -1.02, "RPBE": -0.52, "ωB97M-V on a cluster": -1.11}, "agreement": "The slab's 3 methods with dispersion agree on the sign, and span 0.15 eV, or 13% of r²SCAN+rVV10's value. RPBE, without dispersion, has the same sign as r²SCAN+rVV10.", "zero_point_term_to_add_eV": {"r²SCAN+rVV10": 0.11}}, {"quantity": "reaction energy", "definition": "The energy of the path's end less that of the reactants apart. It's negative where the step releases energy. The product is the minimum in which this path ends, and may not be the lowest.", "eV": {"r²SCAN+rVV10": -0.44, "HSE06-D3(BJ)": -0.29, "rev-vdW-DF2": -0.3, "RPBE": 0.18, "ωB97M-V on a cluster": -0.36}, "agreement": "The slab's 3 methods with dispersion agree on the sign, and span 0.15 eV, or 34% of r²SCAN+rVV10's value. RPBE, without dispersion, has the opposite sign to r²SCAN+rVV10.", "zero_point_term_to_add_eV": {"r²SCAN+rVV10": 0.08}}, {"quantity": "reaction energy to the lowest product found", "definition": "The same equation's energy, to the lowest product of a separate search over sites and conformers, which a learned potential proposed and DFT relaxed. No path to that product was calculated. This case's series take this value. Its route or site: directly. In it O57 is bonded to H113, Si53 and Hf81; Hf81 is bonded to F111, O78, O112, O85 and O57; O112 is bonded to H114 and Hf81; H113 is bonded to O57.", "eV": {"r²SCAN+rVV10": -0.81, "HSE06-D3(BJ)": -0.65, "rev-vdW-DF2": -0.71, "RPBE": -0.17}, "agreement": "The slab's 3 methods with dispersion agree on the sign, and span 0.16 eV, or 20% of r²SCAN+rVV10's value. RPBE, without dispersion, has the same sign as r²SCAN+rVV10."}], "rate_constants": {"about": "log₁₀ of rates in s⁻¹ over one saddle at one site, by harmonic transition-state theory. Each takes its method's energies, and r²SCAN+rVV10's quantum vibrations of the atoms that the zero-point terms cover, with those under 50 cm⁻¹ raised to that. The spread is that of the methods with dispersion. It isn't the whole error, since tunnelling, other paths, anharmonic motion and the other atoms' entropy are left out. None is given where a barrier is too low for the theory, or from a molecule that the method binds by under 3kT. They haven't been checked against measurements, and aren't rates of growth or etching.", "tables": [{"of": "From the gas over the saddle. It's for a free site and an ideal gas at 1 Torr, and holds while adsorbed molecules mostly desorb again. None is given where they would mostly fill the site.", "rates": [{"celsius": 250, "log10_per_second": {"r²SCAN+rVV10": null, "HSE06-D3(BJ)": 4.0, "rev-vdW-DF2": 4.5, "RPBE": -0.4, "ωB97M-V on a cluster": 4.1}}, {"celsius": 600, "log10_per_second": {"r²SCAN+rVV10": 4.3, "HSE06-D3(BJ)": 3.4, "rev-vdW-DF2": 3.7, "RPBE": 0.7, "ωB97M-V on a cluster": 3.4}, "spread_in_decades": 0.9}]}, {"of": "From the adsorbed complex over the saddle. The molecule can desorb instead, so this doesn't rank gases by how readily they react.", "rates": [{"celsius": 25, "log10_per_second": {"r²SCAN+rVV10": 0.8, "HSE06-D3(BJ)": 0.6, "rev-vdW-DF2": 1.3, "RPBE": 1.2, "ωB97M-V on a cluster": -0.9}, "spread_in_decades": 2.2}, {"celsius": 250, "log10_per_second": {"r²SCAN+rVV10": 6.1, "HSE06-D3(BJ)": 6.0, "rev-vdW-DF2": 6.3, "RPBE": 6.3, "ωB97M-V on a cluster": 5.1}, "spread_in_decades": 1.2}, {"celsius": 600, "log10_per_second": {"r²SCAN+rVV10": 8.9, "HSE06-D3(BJ)": 8.9, "rev-vdW-DF2": 9.1, "RPBE": 9.1, "ωB97M-V on a cluster": 8.4}, "spread_in_decades": 0.7}]}, {"of": "Backwards from the path's end over the saddle.", "rates": [{"celsius": 25, "log10_per_second": {"r²SCAN+rVV10": null, "HSE06-D3(BJ)": null, "rev-vdW-DF2": null, "RPBE": null, "ωB97M-V on a cluster": 10.9}}, {"celsius": 250, "log10_per_second": {"r²SCAN+rVV10": null, "HSE06-D3(BJ)": null, "rev-vdW-DF2": null, "RPBE": null, "ωB97M-V on a cluster": 11.7}}, {"celsius": 600, "log10_per_second": {"r²SCAN+rVV10": null, "HSE06-D3(BJ)": null, "rev-vdW-DF2": null, "RPBE": null, "ωB97M-V on a cluster": 12.1}}]}]}, "states": {"about": "All of these are r²SCAN+rVV10's, unless a key names another method. An atom's number is its place in the cell, and a bonded neighbour is any atom within about 1.3 times the sum of the covalent radii, which at a saddle can be a mere contact. Energies count from the surface before the step, with any arriving gas far away. An imaginary wavenumber is from DFT's curvature along a direction that the optimiser's model gave, so its size is roughly a lower limit. Stiff vibrations are the harmonic ones above 1300 cm⁻¹, of the atoms around the reacting bonds alone. A slab's gap and edges are those of the whole thin slab at its k-points, surface states and underside included, so they aren't the material's own. Where a molecule has no bound empty level, its LUMO is a state of its box. The dipole is the whole cell's, and is positive where its positive end is on top. Bader's charges are from VASP's smooth valence density, in basins that critic2 found, and in tests lay up to 0.23 e from those of our DFT code (about 6% of Si's, and 10% of H's). ", "in_order": [{"state": "the surface before the step", "is": "a minimum", "lengths_Å": {"Hf81–O85": 1.93}, "bonded_neighbours_Å": {"Hf81": "F111 1.91, O85 1.93, O57 1.93, O78 1.94", "O85": "Si61 1.61, Hf81 1.93"}, "bader_charges_e": {"Hf81": 2.63, "O85": -1.44}, "gap_eV": {"r²SCAN+rVV10": 6.64, "HSE06-D3(BJ)": 7.67}, "band_edges_from_the_vacuum_eV": {"r²SCAN+rVV10": {"highest_filled": -8.24, "lowest_empty": -1.61}, "HSE06-D3(BJ)": {"highest_filled": -9.11, "lowest_empty": -1.45}}, "dipole_e_Å": -0.04, "angles_deg": {"Hf81–O85–Si61": 143}}, {"state": "the arriving gas", "is": "a molecule of H₂O", "lengths_Å": {"O112–H113": 0.96}, "stiff_vibrations_per_cm": [1629, 3778, 3882], "bonded_neighbours_Å": {"O112": "H113 0.96, H114 0.96", "H113": "O112 0.96"}, "bader_charges_e": {"O112": -1.25, "H113": 0.62}, "homo_lumo_gap_eV": {"r²SCAN+rVV10": 7.19, "HSE06-D3(BJ)": 7.95}}, {"state": "the adsorbed complex", "is": "a minimum off the path, the lowest that was found with the gas whole, which may lie at another site", "energy_eV": -1.16, "lengths_Å": {"O112–H113": 1.0, "O112–Hf81": 2.18, "H113–O97": 1.6}, "stiff_vibrations_per_cm": [1612, 3043, 3806], "bonded_neighbours_Å": {"Hf81": "O85 1.94, O78 1.94, O57 2.01, O112 2.18, F111 1.96", "O97": "H101 0.98, Si73 1.65", "O112": "H114 0.96, H113 1.00, Hf81 2.18", "H113": "O112 1.00"}, "bader_charges_e": {"Hf81": 2.68, "O97": -1.49, "O112": -1.36, "H113": 0.71, "sum over the atoms from the gas": 0.05}, "gap_eV": {"r²SCAN+rVV10": 6.45, "HSE06-D3(BJ)": 7.45}, "dipole_e_Å": 0.19}, {"state": "the path's start", "is": "a minimum", "energy_eV": -1.1, "lengths_Å": {"Hf81–O112": 2.25, "O85–H113": 3.25, "O112–H113": 0.98, "Hf81–O85": 1.95}}, {"state": "the saddle", "is": "a saddle", "energy_eV": -0.32, "lengths_Å": {"Hf81–O112": 2.1, "O85–H113": 1.15, "O112–H113": 1.28, "Hf81–O85": 2.15}, "angles_deg": {"H113–O112–Hf81": 80, "O85–Hf81–O112": 64, "O112–H113–O85": 136, "Hf81–O85–H113": 80}, "imaginary_wavenumber_per_cm": 710, "stiff_vibrations_per_cm": [1854, 3881], "bonded_neighbours_Å": {"Hf81": "O57 1.93, O78 1.94, O112 2.10, O85 2.15, F111 1.94", "O85": "H113 1.15, Si61 1.63, Hf81 2.15", "O112": "H114 0.96, Hf81 2.10", "H113": "O85 1.15"}, "bader_charges_e": {"Hf81": 2.67, "O85": -1.48, "O112": -1.34, "H113": 0.67, "sum over the atoms from the gas": 0.02}, "gap_eV": {"r²SCAN+rVV10": 6.61, "HSE06-D3(BJ)": 7.63}, "dipole_e_Å": 0.15}, {"state": "the path's end", "is": "a minimum", "energy_eV": -0.44, "lengths_Å": {"Hf81–O112": 2.01, "O85–H113": 0.99, "O112–H113": 1.73, "Hf81–O85": 2.24}, "stiff_vibrations_per_cm": [3328, 3880], "bonded_neighbours_Å": {"Hf81": "F111 1.94, O57 1.94, O78 1.95, O112 2.01, O85 2.24", "O85": "H113 0.99, Si61 1.65, Hf81 2.24", "O112": "H114 0.96, Hf81 2.01", "H113": "O85 0.99"}, "bader_charges_e": {"Hf81": 2.67, "O85": -1.5, "O112": -1.34, "H113": 0.72, "sum over the atoms from the gas": 0.05}, "gap_eV": {"r²SCAN+rVV10": 6.55, "HSE06-D3(BJ)": 7.62}, "dipole_e_Å": 0.03}]}, "structures": {"about": "Positions in Å of the reacting groups and the atoms that hold them, with the vacuum along +z. The minima and saddles are r²SCAN+rVV10's. The slab is periodic in its plane, so two bonded atoms may be printed a cell apart.", "the path's start": "O57 5.14 10.93 11.76; Si61 7.40 14.15 11.89; O78 3.43 13.23 12.43; Hf81 4.92 12.24 13.19; O85 6.38 13.51 12.95; F111 3.77 11.77 14.73; O112 6.19 10.95 14.52; H113 6.80 10.44 13.95; H114 5.65 10.29 14.99", "the saddle": "O57 5.13 10.86 11.72; Si61 7.46 14.15 11.83; O78 3.46 13.18 12.49; Hf81 4.85 12.04 13.22; O85 6.41 13.48 12.89; F111 3.73 11.10 14.50; O112 6.23 12.28 14.79; H113 6.67 13.15 13.96; H114 6.19 12.30 15.75", "the path's end": "O57 5.18 10.89 11.76; Si61 7.49 14.15 11.80; O78 3.45 13.20 12.52; Hf81 4.78 12.00 13.30; O85 6.44 13.46 12.87; F111 3.61 10.91 14.39; O112 5.87 12.40 14.94; H113 6.73 13.40 13.81; H114 5.75 12.05 15.82"}, "run_times": ["search for the lowest product with the learned potential PET-MAD and D3(BJ), 2 runs (114 atoms): 417 to 632 s each on 16 vCPUs (AMD EPYC).", "search for the step's paths with the learned potential PET-MAD and D3(BJ) (114 atoms): 2,341 s on 16 vCPUs (Intel Xeon).", "starts for a second search with the learned potential PET-MAD and D3(BJ) (114 atoms): 327 s on 8 vCPUs (AMD EPYC).", "searches for saddles and their ends with a learned potential, and not DFT (114 atoms): 70 s on one shared H100.", "single points on a second search's paths with the learned potential PET-MAD and D3(BJ) (114 atoms): 304 s on 4 vCPUs (AMD EPYC).", "first guesses at the step's saddles with the learned potential PET-MAD and D3(BJ) (114 atoms): 332 s on 16 vCPUs (AMD EPYC).", "relaxations with a learned potential, and not DFT (114 atoms): 66 s on one shared H100.", "checks of the proposed structures with the learned potential PET-MAD and D3(BJ) (114 atoms): 33 s on 8 vCPUs (AMD EPYC).", "single points of a molecule or a capped cluster in HSE06-D3(BJ), ωB97M-V, r²SCAN+rVV10, in a triple-zeta basis, in PySCF, 5 runs (3 to 14 atoms): 12 to 138 s each on 8 vCPUs (AMD EPYC)."]}